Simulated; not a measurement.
{"formula": "Na2PaPo3", "space_group": "C2/m", "property": "magnetic ground state among collinear orders", "method": {"name": "r²SCAN+rVV10", "program": "dft", "known_error": "On compounds of Ce, Yb and the actinides in our tests, it told rightly whether a magnet has a net moment or is an antiferromagnet in 29 of 41, and gave moments to 30 of 43 that have no magnetic order."}, "notes": ["The moments are spins alone, and a site's is that within a sphere whose radius is about 0.4 of its atom's shortest bond.", "The values with spin–orbit coupling rest on a further run, with no atom moved and the spins started along c. All the others leave it out.", "Nearly all the compounds of Po from which the hull is built are copies of like elements' compounds, so a missing competing phase is likelier than usual.", "Few compounds of Pa have been made, so a missing competing phase is likelier than usual.", "A partly filled 5f shell has several states in r²SCAN, and a calculation can end in one that is up to 0.1 eV per atom above the lowest, with another gap and another ranking of the magnetic orders.", "The moments on protactinium are the spins alone, without the orbital moment, which opposes the spin and is usually as large or larger. The real moments on protactinium, and their order, may be quite different, or they may vanish.", "The fillings of the 5f orbitals in these states weren't compared, so some of the difference between them may not be a coupling of the spins.", "With moments on an open 5f shell, the gap in r²SCAN+rVV10 was typically one to two thirds of HSE06's in our tests, both without spin–orbit coupling, which may narrow them.", "With spin–orbit coupling a gap in r²SCAN+rVV10 is usually too narrow, so it needn't be nearer the real one than the gap without."], "caution": "Some of these results are doubtful; see the notes after them.", "values": {"magnetic_order": "antiferromagnetic", "kind_of_order_is_decided_in_this_method": true, "net_moment_μB_per_formula_unit": 0.0, "site_moments_μB": {"Pa": [1.11, -1.11]}, "with_spin_orbit": {"sizes_of_spin_moments_μB": {"Pa": 1.04}}, "without_it_on_the_same_k_points": {"sizes_of_spin_moments_μB": {"Pa": 1.11}}, "list_of_orders": [{"order": "spins opposed in all of the Pa–Pa pairs at 4.50 Å, all at 4.67 Å and none at 8.02 Å", "energy_meV_per_magnetic_atom": -143}, {"order": "the ground state's order (spins opposed in all of the Pa–Pa pairs at 4.50 Å, all at 4.67 Å and all at 8.02 Å)", "energy_meV_per_magnetic_atom": -142}, {"order": "spins opposed in all of the Pa–Pa pairs at 4.50 Å, none at 4.67 Å and none at 8.02 Å", "energy_meV_per_magnetic_atom": -141}, {"order": "spins opposed in all of the Pa–Pa pairs at 4.50 Å, none at 4.67 Å and all at 8.02 Å", "energy_meV_per_magnetic_atom": -141}, {"order": "parallel spins", "energy_meV_per_magnetic_atom": 0}]}, "structure": {"cell": {"a": 7.967, "b": 13.809, "c": 7.99, "beta": 109.5}, "sites": [["Na", "2a", 0, 0, 0], ["Na", "2d", 0, 0.5, 0.5], ["Na", "4g", 0, 0.3373, 0], ["Pa", "4h", 0, 0.1673, 0.5], ["Po", "4i", 0.2347, 0, 0.7412], ["Po", "8j", 0.2463, 0.173, 0.2593]], "relaxed_in": "r²SCAN+rVV10", "starting_structure": "a guess, made by putting other elements into another crystal's structure, with its cell estimated from like compounds, by learned potentials and a fit to DFT's volumes"}, "ground_state": {"method": "r²SCAN+rVV10", "program": "dft", "energy_above_hull_meV_per_atom": 0}, "notes_on_the_results": {"notes": ["By their coarse meshes of k-points, the list's energies can be several meV off.", "Spins are opposed in all of the Pa–Pa pairs at 4.59 Å and in all at 4.62 Å. The spins form alternating (010) layers, 2.3 to 4.6 Å apart.", "This is the lowest state found from 11 collinear starts. The list's distances and energies, per Pa, are from rougher runs with fewer k-points, on the structure relaxed from parallel spins. With the two compared states relaxed and with the full k-points, this state lies 157 meV per Pa below parallel spins. The order that is lowest in the list has no final run to set against this one, so the pattern of the opposed spins is in doubt. The list leaves out further states, from −140 up."]}}